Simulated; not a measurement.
{"formula": "InAl3P4", "space_group": "P-43m", "property": "a dopant's or impurity's charge states, levels and formation energy", "of": {"defect": "Cd on Al's site"}, "series": ["Guests on Al's site in InAl3P4 (P-43m)", "Cd on Al's site in different crystals"], "results": {"r²SCAN": {"method": {"name": "r²SCAN supercell at one k-point, searched from several starting structures in PBEsol, corrected for its size, and set against HSE06's band edges, with the energies of the states that are stable or nearly so from a larger supercell of 96 atoms", "program": "VASP 6.6.1 for the supercells and the alignment of the band edges, and our DFT code for the host's permittivities, gap in HSE06 and competing phases, with our own scripts for the search, the relaxations and the size correction", "known_error": "As it's run here, 23 levels of single acceptors were 0.20 eV from measured ones on average, or 48% of their mean depth, and mostly too deep. It gave no value for 1 more, which may be the harder ones. The tests of the method as it's run here weren't blind: the calculation, and our rules for which values count, were refined after results on those cases had been seen, though nothing was fitted to them. With earlier builds and no larger supercell, a blind test missed our pass mark on 15 acceptors, whose depths were 0.20 eV from measured ones on average (75% of the mean depth), and mostly too large. Localised holes have come out as much as 0.8 eV too deep, which for Zn in Ga₂O₃ was 108% of the measured depth. Formation energies were checked only for 8 interstitial 3d metals in Si, and were 0.43 eV (16%) from measured ones on average, and mostly too low.", "formation_energies": "They are VASP's, all lowered by 0.02 eV, which is our DFT code's difference from it on single points at a charge of −1, each with its own elements. That is because VASP's PAW files here are lighter."}, "values": {"host_band_gap_in_HSE06_eV": 2.4, "stable_charges": [0, -1], "further_charges_may_be_stable": true, "transition_levels": [{"charges": "0/-1", "rests_on": "the carrier's orbital in the distorted cell without it, which avoids self-interaction", "above_valence_band_eV": 0.4, "below_conduction_band_eV": 2.0}], "formation_energy_with_fermi_level_at_valence_band_top_eV": {"0": 1.19, "-1": 1.59}, "formation_energy_with_fermi_level_in_mid_gap_eV": 0.39, "growth_for_these_energies": {"favours_the_defect": "most", "chemical_potentials_from_elements_at_0_K_eV": {"Cd": -0.07, "Al": -1.23}, "in_equilibrium_with": ["the phases into which the crystal would decompose, in its place", "solid Cd₃P₂ from the Materials Project", "solid CdP₂ from the Materials Project", "solid AlP from the Materials Project"]}, "unpaired_electrons": {"0": 1, "-1": 0}}, "bader_charges": {"method": "Bader's partition of r²SCAN's density in our DFT code, on VASP's structures and spins, in units of e. They are usually much smaller than formal charges.", "by_the_cell's_charge": {"−1": {"guest": 0.61, "atom_that_it_replaces": 2.2, "nearest_neighbours": [{"element": "P", "count": 4, "mean_charge": -1.64, "in_the_perfect_crystal": -1.89}]}}}, "second_code": {"method": "Our DFT code repeated the stable states in r²SCAN as single points on VASP's structures and spins, with its own PAW files and its own energies of the elements. It then searched each for a lower electronic state, with the spin free and the atoms held. The structures, the band edges, any change in a larger supercell and any hydrogen-like estimate are taken from the first calculation, so those aren't checked. For a localised carrier only the closed shell at its structure was repeated, since its energy is taken from that.", "levels_above_valence_band": {"(0/−1)": {"VASP_eV": 0.4, "dft_eV": 0.39, "difference_as_percent_of_the_gap": -0.5}}, "formation_energy_from_the_elements_in_mid_gap": {"VASP_eV": 1.56, "dft_eV": 1.54, "difference_as_percent": -1.2}, "search_by_charge": {"−1": "It found no state more than 0.05 eV lower."}}}, "HSE06": {"method": {"name": "HSE06 supercell at one k-point, with the atoms relaxed from where r²SCAN left them after a search in PBEsol, and corrected for its size, with r²SCAN's changes of energy in a larger supercell of 96 atoms", "program": "Our DFT code, after the semilocal runs in VASP 6.6.1, with our own scripts for the search, the relaxations and the size correction", "known_error": "As it's run here, 22 levels of single acceptors were 0.12 eV from measured ones on average, or 29% of their mean depth. It gave no value for 2 more, which may be the harder ones. The tests of the method as it's run here weren't blind: the calculation, and our rules for which values count, were refined after results on those cases had been seen, though nothing was fitted to them. It usually binds a localised hole less deeply than the study in r²SCAN does."}, "values": {"host_band_gap_eV": 2.4, "stable_charges": [1, 0, -1], "transition_levels": [{"charges": "+1/0", "above_valence_band_eV": 0.12, "below_conduction_band_eV": 2.28}, {"charges": "0/-1", "above_valence_band_eV": 0.31, "below_conduction_band_eV": 2.09}]}}, "DD-RSH-CAM": {"method": {"name": "DD-RSH-CAM supercell at one k-point, with the atoms relaxed from where r²SCAN left them after a search in PBEsol, and corrected for its size, with r²SCAN's changes of energy in a larger supercell of 96 atoms", "program": "Our DFT code, after the semilocal runs in VASP 6.6.1, with our own scripts for the search, the relaxations and the size correction", "known_error": "As it's run here, 20 levels of single acceptors were 0.53 eV from measured ones on average, or 122% of their mean depth, and mostly too deep. We count that as a miss. It gave no value for 4 more, which may be the harder ones. The tests of the method as it's run here weren't blind: the calculation, and our rules for which values count, were refined after results on those cases had been seen, though nothing was fitted to them. Localised holes have come out over 1 eV too deep, which for Li in MgO is over 150% of the measured depth."}, "values": {"host_band_gap_eV": 2.55, "stable_charges": [1, 0, -1], "transition_levels": [{"charges": "+1/0", "above_valence_band_eV": 0.24, "below_conduction_band_eV": 2.31}, {"charges": "0/-1", "above_valence_band_eV": 0.43, "below_conduction_band_eV": 2.12}]}}}, "formation_energy_from_the_elements_in_mid_gap": {"about": "The guest comes from its element at 0 K, and any atom that it replaces returns to its own, so no compound limits their chemical potentials. The Fermi level is in the middle of HSE06's gap, and each method has its own lowest charge there. The elements have r²SCAN's structures and magnetic orders in each method, but for weak moments and moves worth under 0.05 eV, and any change that r²SCAN found in a larger supercell is added in each. Unless it's noted otherwise, the r²SCAN and rev-vdW-DF2 values are VASP's, shifted by our DFT code's difference from it on single points in r²SCAN. The HSE06 value comes from the same code and supercells as its levels, with no dispersion forces. The rev-vdW-DF2 value comes from single points in VASP on r²SCAN's structures and spins, at each charge within 0.5 eV of the lowest in r²SCAN. HSE06's and rev-vdW-DF2's formation energies haven't been checked against measurements.", "r²SCAN": {"program": "VASP, shifted towards our DFT code", "charge": -1, "energy_eV": 1.54}, "HSE06": {"program": "our DFT code", "charge": -1, "energy_eV": 1.56, "by_charge_with_fermi_level_at_valence_band_top_eV": {"+1": 2.33, "0": 2.45, "−1": 2.76}}, "rev-vdW-DF2": {"program": "VASP, shifted towards our DFT code", "charge": -1, "energy_eV": 1.58}, "agreement": {"on_the_sign": "they agree", "spread_eV": 0.04, "spread_as_percent_of_the_mean_size": 3}}, "explaining_quantities": {"about": "These are for the first supercell, and the charges that came out stable, except those whose energy is only an estimate. Each functional relaxes from the last one's structure, and stops once it's predicted to gain under 8 meV more (16 in r²SCAN, after its first step), so distances may be a few hundredths of an Å off its own minimum, or still the last one's. One k-point can split bonds that should be equal, by as much as 6% for a soft centre in a narrow gap, and so a splitting of that size doesn't show a real distortion. A guest's move off its site may be false too. Orbitals are Kohn–Sham ones at the supercell's one k-point, which misses the band edges, and count from that functional's own valence-band top with no correction for the cell's charge, so they aren't transition levels. The nearest atoms needn't all be bonded.", "host_band_edges_on_r²SCAN's_structure_with_the_mean_potentials_aligned": {"r²SCAN": {"valence_band_top_eV": 0.0, "conduction_band_bottom_eV": 2.06}, "HSE06": {"valence_band_top_eV": -0.28, "conduction_band_bottom_eV": 2.12}}, "host_static_permittivity_in_r²SCAN_principal_values": [10.2, 10.2, 10.2], "r²SCAN": {"moments_and_shares": "within VASP's atomic spheres", "nearest_atoms_of_the_replaced_atom_Å": {"P": [2.38, 2.38, 2.38, 2.38]}, "by_charge": {"0": {"nearest_atoms_Å": {"P": [2.51, 2.51, 2.55, 2.73]}, "guest_off_its_site_Å": 0.11, "largest_move_of_a_host_atom_Å": 0.25, "percent_of_the_trapped_carrier_on_the_guest": 10}, "-1": {"nearest_atoms_Å": {"P": [2.54, 2.54, 2.54, 2.55]}, "guest_off_its_site_Å": 0.01, "largest_move_of_a_host_atom_Å": 0.16, "the_cell's_moment_μB": 0, "highest_filled_orbital": {"eV": -0.03, "percent_on_the_guest": 11}, "lowest_empty_orbital": {"eV": 2.52, "percent_on_the_guest": 2}}}}, "HSE06": {"moments_and_shares": "Hirshfeld's and Voronoi's, in our DFT code", "nearest_atoms_of_the_replaced_atom_Å": {"P": [2.38, 2.38, 2.38, 2.39]}, "by_charge": {"+1": {"nearest_atoms_Å": {"P": [2.54, 2.55, 2.58, 2.59]}, "guest_off_its_site_Å": 0.03, "largest_move_of_a_host_atom_Å": 0.2, "the_cell's_moment_μB": 2, "moment_on_the_guest_μB": 0.16, "highest_filled_orbital": {"eV": -0.4, "percent_on_the_guest": 3}, "lowest_empty_orbital": {"eV": 0.26, "percent_on_the_guest": 8}}, "0": {"nearest_atoms_Å": {"P": [2.51, 2.51, 2.57, 2.62]}, "guest_off_its_site_Å": 0.08, "largest_move_of_a_host_atom_Å": 0.19, "the_cell's_moment_μB": 1, "moment_on_the_guest_μB": 0.08, "highest_filled_orbital": {"eV": -0.18, "percent_on_the_guest": 7}, "lowest_empty_orbital": {"eV": 0.35, "percent_on_the_guest": 8}}, "-1": {"nearest_atoms_Å": {"P": [2.53, 2.53, 2.53, 2.54]}, "guest_off_its_site_Å": 0.01, "largest_move_of_a_host_atom_Å": 0.15, "the_cell's_moment_μB": 0, "highest_filled_orbital": {"eV": -0.09, "percent_on_the_guest": 8}, "lowest_empty_orbital": {"eV": 2.89, "percent_on_the_guest": 1}}}}, "DD-RSH-CAM": {"moments_and_shares": "Hirshfeld's and Voronoi's, in our DFT code", "nearest_atoms_of_the_replaced_atom_Å": {"P": [2.38, 2.38, 2.38, 2.38]}, "by_charge": {"+1": {"nearest_atoms_Å": {"P": [2.56, 2.57, 2.6, 2.6]}, "guest_off_its_site_Å": 0.02, "largest_move_of_a_host_atom_Å": 0.22, "the_cell's_moment_μB": 2, "moment_on_the_guest_μB": 0.15, "highest_filled_orbital": {"eV": -0.39, "percent_on_the_guest": 3}, "lowest_empty_orbital": {"eV": 0.49, "percent_on_the_guest": 8}}, "0": {"nearest_atoms_Å": {"P": [2.52, 2.52, 2.59, 2.64]}, "guest_off_its_site_Å": 0.07, "largest_move_of_a_host_atom_Å": 0.21, "the_cell's_moment_μB": 1, "moment_on_the_guest_μB": 0.07, "highest_filled_orbital": {"eV": -0.17, "percent_on_the_guest": 7}, "lowest_empty_orbital": {"eV": 0.57, "percent_on_the_guest": 8}}, "-1": {"nearest_atoms_Å": {"P": [2.54, 2.54, 2.55, 2.55]}, "guest_off_its_site_Å": 0.01, "largest_move_of_a_host_atom_Å": 0.16, "the_cell's_moment_μB": 0, "highest_filled_orbital": {"eV": -0.09, "percent_on_the_guest": 7}, "lowest_empty_orbital": {"eV": 3.04, "percent_on_the_guest": 1}}}}}, "structure": {"host": {"relaxed_in": "r²SCAN", "relaxed_by": "our DFT code", "cell": {"a": 5.579}, "sites": [["In", "1a", 0, 0, 0], ["Al", "3c", 0, 0.5, 0.5], ["P", "4e", 0.261, 0.261, 0.261]], "starting_structure": "an ordered model of a disordered alloy, made by putting other elements into a structure from the Materials Project or the Crystallography Open Database and relaxing it with the learned potential PET-OMat"}, "defect_in_r²SCAN": {"supercell_vectors_Å": [[-5.579, -5.579, 5.579], [-5.579, 5.579, 5.579], [-5.579, 0.0, -11.159]], "the_16_nearest_atoms_from_the_guest_by_charge_Å": {"0": [["P", -1.48, 1.38, -1.49], ["P", -1.47, -1.48, 1.39], ["P", 1.74, 1.31, 1.34], ["P", 1.75, -1.49, -1.48], ["In", 0.1, 2.71, 2.72], ["Al", -2.73, 2.78, -0.07], ["Al", -2.74, -0.08, 2.78], ["Al", -2.75, -2.85, -0.01], ["Al", -2.76, -0.03, -2.85], ["In", 0.1, -2.85, 2.76], ["In", 0.08, 2.77, -2.85], ["In", 0.02, -2.82, -2.81], ["Al", 2.94, 2.78, -0.06], ["Al", 2.95, -0.08, 2.8], ["Al", 2.95, 0.0, -2.86], ["Al", 2.95, -2.87, 0.01]], "-1": [["P", 1.56, -1.42, -1.41], ["P", -1.55, -1.42, 1.42], ["P", -1.56, 1.43, -1.42], ["P", 1.57, 1.42, 1.42], ["In", 0.02, 2.8, 2.79], ["In", -0.01, 2.8, -2.79], ["In", 0.02, -2.8, -2.8], ["In", -0.01, -2.8, 2.8], ["Al", 2.82, -0.02, -2.79], ["Al", -2.81, -0.02, 2.8], ["Al", -2.81, 0.03, -2.8], ["Al", 2.81, 0.02, 2.81], ["Al", -2.82, -2.81, 0.03], ["Al", -2.81, 2.81, -0.02], ["Al", 2.82, -2.81, -0.02], ["Al", 2.81, 2.82, 0.03]]}}}, "notes": {"on all the methods": ["Charges from +3 to −1 were calculated, in a supercell of 48 atoms whose images lie 9.7 Å apart. There, at one mean-value k-point, away from Γ, VASP relaxed 38 defect structures with PBEsol, and then, with r²SCAN, the best at each charge that the defect held. A relaxation stops, often at its first step in the second functional, once it is predicted to gain under 4 meV more in the first or 8 meV in the second (16 after its first step), and that gain is counted. One that runs out of steps may have up to 50 meV left. The size correction (after Kumagai and Oba) uses a static permittivity of 10.2. Of the structures in PBEsol, 20 began from random distortions, at charges of +1, 0 and −1. Where PBEsol left other forms near the best there, the lowest few were relaxed in r²SCAN too. That stage found no clearly lower state that is counted.", "Only the nearest neighbours are listed, so longer bonds may be left out.", "Every value leaves out spin–orbit coupling, which in r²SCAN narrows the host's gap by 0.04 eV (2%).", "The host was relaxed with its symmetry kept. On a coarser k-mesh that both codes took, VASP's gap with the supercell's PAW files differs from our DFT code's in HSE06 by +0.001 eV (+0.1%), and in DD-RSH-CAM by +0.004 eV (+0.1%).", "DD-RSH-CAM's share of exact exchange comes from the electronic permittivity in r²SCAN, and wasn't made self-consistent. Fitted to the screening in the random-phase approximation on r²SCAN's bands, its inverse range is 1.23 Å⁻¹.", "The search can still miss a lower structure. In 91 settled defects of a random sample, twelve further random starting structures at each charge that they held lowered the least energy at some Fermi level by over 0.1 eV in 11, in r²SCAN's first supercell. The median of those falls was 0.4 eV (17% of the gap), and the largest 1.9 eV. Counting unstable charges too, 27 of 424 states fell by over 0.1 eV. This record's values include no such further random structures.", "To scale any error here, 0.1 eV is 4.2% of this crystal's gap in HSE06. The tests and other runs of ours that the methods' notes cite mostly used earlier builds of the programs."], "on r²SCAN": ["Aligned by the mean electrostatic potential, HSE06's valence-band top lies 0.28 eV below r²SCAN's, and its conduction-band bottom 0.06 eV above r²SCAN's, whose gap is 2.06 eV with the supercell's settings. Unless it is said below, a deep level stays put while those edges move, so its depth changes by that edge's shift.", "With r²SCAN, VASP also relaxed the states that are stable or nearly so in a larger supercell, of 96 atoms whose images lie 13.7 Å apart, and corrected them likewise. That changed their energies by −0.27 eV at +1, −0.14 eV at 0, −0.05 eV at 0 with the hole trapped and +0.02 eV at −1. The results include those changes, while the structures and the relaxation that follows a capture are the first cell's. Any other charge takes the change of the nearest one that was repeated without a trapped carrier. Counting from the valence-band top, the first cell alone gave (0/−1) at 0.32 eV.", "At the level (0/−1) the hole is localised on and around one P (one with 2 Al, 1 Cd and 1 In neighbours), though it is at the point of spreading. Its energy is taken from the orbital that it empties, in the distorted cell with that orbital filled, since r²SCAN would spread it out, and moves with the valence-band top from r²SCAN to HSE06. It isn't clear whether one of its orbitals shifts with a band edge from r²SCAN to HSE06, which leaves its donor level (between 2.06 and 2.40 eV below the conduction-band bottom) unsettled.", "At a charge of −1, it has 4 P at 2.54 Å, where Al had 4 P at 2.38 Å. At a charge of 0 the defect has the localised hole. 32% of its orbital is on one P, with 24% in all on two more P and 10% on one Cd nearby. The first P's 2 bonds to Al, of 2.33 Å, lengthen by 0.02 Å, its bond to In, of 2.49 Å, lengthens by 0.07 Å, and its bond to Cd, of 2.54 Å, lengthens by 0.19 Å.", "These energies put the crystal 12 meV per atom above its competing phases of other formulas, which is within the functional's error, so it is taken as level with them, which narrows the chemical potentials' range or fixes them.", "The following capture's numbers are only for information, and aren't settled, since the carrier is loosely trapped, and in an earlier test in GaN such a one's emission came out 0.8 eV too low, or 23% of its gap. At a charge of 0 the defect can capture an electron from the conduction-band bottom, which frees 2.01 eV. The atoms then move, by 2.3 amu^½ Å in mass-weighted distance, and give 0.37 eV to phonons, so the emission peaks at 1.64 eV. Of that relaxation, 0.06 eV is the correction for the cell's size, mostly for the ions' polarisation beyond it. The motion and its forces are only those within the cell. By the forces that set off that motion, the phonons' mean energy is 33 meV, and so the Huang–Rhys factor is 11. That makes the band 0.26 eV wide at half its height in the cold, and 0.35 eV at 300 K. The two states' parabolas cross 1.8 eV up, which is the classical barrier to capture without light. Any error in HSE06's gap passes into these energies.", "These further numbers aren't settled. A state at a charge of +1 isn't counted, since this method can't put a further, loosely held hole on the same footing as the trapped first one. If it is counted, then by r²SCAN's own states, at +3, +2, +1, 0 and −1, without the trapped one, (+1/0) lies 0.21 eV above the valence-band top. A carrier in a wide orbital is counted from its band edge there, and moves with it from r²SCAN to HSE06. The energy of so spread a hole depends on the cell. At its one k-point, the perfect crystal's highest filled level lies 0.41 eV below the valence-band top.", "With the Fermi level at the valence-band top, the formation energy is 2.95 eV at a charge of +3. By these runs that charge is never stable, and in a larger cell the defect may not keep it.", "With the Fermi level less than 0.82 eV below the conduction-band bottom its energy is below zero, so it would form until it had pushed the Fermi level back.", "At a charge of +2, where it isn't stable, the last carriers may be the band's own, which only so small a cell holds near the defect. In GaN, two holes that spread as far over their neighbours as this one still came out about 0.2 eV too deep, or 6% of its gap, in the larger supercell. HSE06 often makes so wide a gap too narrow, by a few tenths of an eV or, in the widest, by over 2 eV, so levels may lie further from one edge or both than is given, and one just inside the true gap may be missed. The edges' error also passes into the formation energies of charged states, and of those with a shallow or localised carrier.", "The chemical potentials rest on energies at 0 K in r²SCAN, by our DFT code, of the elements, the host and any competing phases, each relaxed within its symmetry and searched for lower magnetic states in small cells. Those phases were picked from lists of known and predicted crystals by earlier calculations and learned potentials' estimates, so one may have been missed. Unmeasured cells that seem to be only the host with a little of the guest weren't counted."], "on HSE06": ["Our DFT code then relaxed the perfect cell and six of the defect's structures in HSE06, on the same lattice. The perfect cell's atoms moved by up to 0.01 Å, which gained 0.00 eV, and the defect's structures were given the same moves beforehand. The valence-band top and the gap of 2.40 eV are HSE06's by our DFT code for the crystal's own cell, whose atoms were relaxed likewise, but on a k-mesh and with its symmetry kept. That hardly changed the gap.", "At each structure's end our DFT code searched for a lower electronic state, with the net spin free. The atoms were held in that search, so it can miss a state that is lower only once they have moved. For the states that count it found none more than 0.03 eV lower.", "With r²SCAN, VASP also relaxed the states that are stable or nearly so in a larger supercell, of 96 atoms whose images lie 13.7 Å apart, and corrected them likewise. That changed their energies by −0.27 eV at +1, −0.05 eV at 0 and +0.02 eV at −1. HSE06 wasn't run in that cell, and its energies at those charges are given the same changes. Any other charge takes the change of the nearest one that was repeated without a trapped carrier. Where its own hole is spread and not trapped, that state takes the change of the one without it.", "Counting from the valence-band top, the study from r²SCAN's energies, in the same gap, has (0/−1) at 0.40 eV. That study's energy at a charge of 0 isn't plain r²SCAN's, whose self-interaction tends to spread a carrier. The trapped hole's energy is taken from its orbital, as calculated in the same structure without that carrier.", "At a charge of −1, it has 4 P at 2.53 Å, where Al had 4 P at 2.38 Å. At a charge of 0, with one unpaired electron and 50% of the atoms' spin on two P, it has 4 P at 2.51 to 2.62 Å, where Al had 4 P at 2.38 Å. At a charge of +1, with two unpaired electrons and 58% of the atoms' spin on four P and one Cd, it has 4 P at 2.54 to 2.59 Å, where Al had 4 P at 2.38 Å.", "The defect's own relaxation in HSE06 gained 0.01 eV at +3, 0.01 eV at +2, 0.01 eV at +1, 0.05 eV at 0 and 0.01 eV at −1. With self-interaction taken out, the study in r²SCAN traps a hole 0.40 eV from the valence-band top, at a charge of 0. Methods can differ by half an eV or more on such a carrier, even on one structure.", "Of that relaxation, 0.05 eV is the correction for the cell's size, mostly for the ions' polarisation beyond it. The motion and its forces are only those within the cell. By the forces that set off that motion, the phonons' mean energy is 34 meV, and so the Huang–Rhys factor is 4.9. That makes the band 0.18 eV wide at half its height in the cold, and 0.23 eV at 300 K. The two states' parabolas cross 5.5 eV up, which is the classical barrier to capture without light. Any error in HSE06's gap passes into these energies. Stiff modes rule the phonons' mean energy, so the Huang–Rhys factor is a lower bound. This hybrid's light, as it's calculated here, wasn't checked against measurement.", "The charge 0 is stable by only 0.10 eV, which is within this method's error, so it may not be stable at all. HSE06 often makes so wide a gap too narrow, by a few tenths of an eV or, in the widest, by over 2 eV, so levels may lie further from one edge or both than is given, and one just inside the true gap may be missed."], "on DD-RSH-CAM": ["Our DFT code then relaxed the perfect cell and six of the defect's structures in DD-RSH-CAM, on the same lattice. The perfect cell's atoms hardly moved. The valence-band top and the gap of 2.55 eV are DD-RSH-CAM's by our DFT code for the crystal's own cell, whose atoms were relaxed likewise, but on a k-mesh and with its symmetry kept. That hardly changed the gap. DD-RSH-CAM's share of exact exchange falls from 100% at short range to 13% at long range, which is the inverse of the crystal's electronic permittivity, and is half way between at 0.4 Å.", "At each structure's end our DFT code searched for a lower electronic state, with the net spin free. The atoms were held in that search, so it can miss a state that is lower only once they have moved. For the states that count it found none more than 0.03 eV lower.", "With r²SCAN, VASP also relaxed the states that are stable or nearly so in a larger supercell, of 96 atoms whose images lie 13.7 Å apart, and corrected them likewise. That changed their energies by −0.27 eV at +1, −0.05 eV at 0 and +0.02 eV at −1. DD-RSH-CAM wasn't run in that cell, and its energies at those charges are given the same changes. Any other charge takes the change of the nearest one that was repeated without a trapped carrier. Where its own hole is spread and not trapped, that state takes the change of the one without it.", "Counting from the valence-band top, the study from r²SCAN's energies, in HSE06's gap of 2.4 eV, has (0/−1) at 0.40 eV. That puts (0/−1) 2.01 eV below HSE06's conduction-band bottom. That study's energy at a charge of 0 isn't plain r²SCAN's, whose self-interaction tends to spread a carrier. The trapped hole's energy is taken from its orbital, as calculated in the same structure without that carrier.", "At a charge of −1, it has 4 P at 2.55 Å, where Al had 4 P at 2.38 Å. At a charge of 0, with one unpaired electron and 50% of the atoms' spin on two P, it has 4 P at 2.52 to 2.64 Å, where Al had 4 P at 2.38 Å. At a charge of +1, with two unpaired electrons and 58% of the atoms' spin on four P and one Cd, it has 4 P at 2.56 to 2.60 Å, where Al had 4 P at 2.38 Å.", "The defect's own relaxation in DD-RSH-CAM gained 0.02 eV at +3, 0.01 eV at +2, 0.01 eV at +1, 0.05 eV at 0 and 0.00 eV at −1. With self-interaction taken out, the study in r²SCAN traps a hole 0.40 eV from the valence-band top, at a charge of 0. Methods can differ by half an eV or more on such a carrier, even on one structure.", "Of that relaxation, 0.04 eV is the correction for the cell's size, mostly for the ions' polarisation beyond it. The motion and its forces are only those within the cell. By the forces that set off that motion, the phonons' mean energy is 34 meV, and so the Huang–Rhys factor is 4.8. That makes the band 0.18 eV wide at half its height in the cold, and 0.23 eV at 300 K. The two states' parabolas cross 5.9 eV up, which is the classical barrier to capture without light. Any error in DD-RSH-CAM's gap passes into these energies. Stiff modes rule the phonons' mean energy, so the Huang–Rhys factor is a lower bound. This hybrid's light, as it's calculated here, wasn't checked against measurement.", "The charge 0 is stable by only 0.10 eV, which is within this method's error, so it may not be stable at all."]}, "run_times": ["HSE06 single point, with a search for lower states, in our DFT code, 2 runs (48 atoms): 54 to 102 s each on 8 vCPUs (AMD EPYC, Intel Xeon).", "HSE06 relaxation, with a search for lower states, in our DFT code, 7 runs (48 atoms): 34 to 830 s each on 8 vCPUs (AMD EPYC, Intel Xeon).", "HSE06 band edges of the host in our DFT code, 2 runs (8 atoms): 5 to 9 s each on 16 vCPUs (AMD EPYC).", "HSE06 relaxation of the host's own cell in our DFT code (8 atoms): 13 s on 8 vCPUs (AMD EPYC).", "DD-RSH-CAM single point, with a search for lower states, in our DFT code, 2 runs (48 atoms): 53 to 67 s each on 8 vCPUs (AMD EPYC).", "DD-RSH-CAM relaxation, with a search for lower states, in our DFT code, 7 runs (48 atoms): 33 to 757 s each on 8 vCPUs (AMD EPYC, Intel Xeon).", "DD-RSH-CAM band edges of the host in our DFT code, 2 runs (8 atoms): 6 to 10 s each on 16 vCPUs (AMD EPYC).", "DD-RSH-CAM relaxation of the host's own cell in our DFT code (8 atoms): 36 s on 8 vCPUs (Intel Xeon).", "HSE06 single point of a reference in our DFT code, 2 runs (1 to 2 atoms): 11 to 17 s each on 8 vCPUs (AMD EPYC).", "r²SCAN single point, with a search for lower states, in our DFT code, 3 runs (48 atoms): 48 to 75 s each on 8 vCPUs (Intel Xeon).", "r²SCAN single point of a reference in our DFT code, 2 runs (1 to 2 atoms): 2 to 5 s each on 8 vCPUs (AMD EPYC)."]}